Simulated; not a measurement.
{"formula": "C8H8O2Se", "space_group": "P-1", "property": "relaxed structure and formation energy", "method": {"name": "r²SCAN+rVV10", "program": "dft", "known_error": "On molecular and organic crystals with hydrogen in our tests, none with a Hubbard U, it put 14 formation energies 0.1 eV per atom below their measured enthalpies, and made volumes 5% too small, on average. Its competing phases and elements may have used any of our builds. Put on one zero, their energies agreed within 0.13 meV per atom in nine of ten, but about one magnetic run in fifty ended in another state."}, "notes": ["The hull is built from a list of measured and predicted phases of these elements, in the same method. Most of those were relaxed by a learned potential and then loosely by DFT, which in a few left the potential's cell as it was.", "The formation energy leaves out zero-point energy, which matters with so much hydrogen.", "The cohesive energy is relative to free atoms, and not to free molecules.", "An organic compound can lie far above the hull and still keep, since its bonds change only over high barriers.", "The groups are judged by their atoms' distances, and leave out bonds to metals.", "A label such as C1 counts that element's sites, in the structure's order.", "The formation energy is relative to graphite, H₂ molecules, O₂ molecules and trigonal Se.", "Our list of phases has no other structure of this formula, so none was compared.", "In a crystal of molecules, the gap in r²SCAN+rVV10 was typically 35 to 45% narrower than by G₀W₀ in our tests."], "structure": {"cell": {"a": 7.677, "b": 7.969, "c": 12.62, "alpha": 75.32, "beta": 77.32, "gamma": 89.47}, "sites": [["C", "2i", 0.01, 0.3018, 0.448], ["C", "2i", 0.0291, 0.4122, 0.3405], ["C", "2i", 0.1171, 0.8946, 0.3852], ["C", "2i", 0.1319, 0.5639, 0.7106], ["C", "2i", 0.1242, 0.8852, 0.1088], ["C", "2i", 0.1458, 0.7893, 0.4841], ["C", "2i", 0.2023, 0.4791, 0.2956], ["C", "2i", 0.1996, 0.2047, 0.1066], ["C", "2i", 0.2056, 0.0484, 0.06], ["C", "2i", 0.222, 0.3719, 0.0108], ["C", "2i", 0.2644, 0.722, 0.6574], ["C", "2i", 0.2993, 0.0655, 0.9496], ["C", "2i", 0.3129, 0.7651, 0.5284], ["C", "2i", 0.3874, 0.2155, 0.8745], ["C", "2i", 0.3886, 0.3759, 0.9165], ["C", "2i", 0.457, 0.1908, 0.7693], ["H", "2i", 0.0379, 0.8472, 0.1928], ["H", "2i", 0.0736, 0.2018, 0.1678], ["H", "2i", 0.0907, 0.5454, 0.8017], ["H", "2i", 0.1034, 0.3817, 0.9754], ["H", "2i", 0.1979, 0.4458, 0.6975], ["H", "2i", 0.2205, 0.9796, 0.3216], ["H", "2i", 0.2048, 0.8355, 0.6819], ["H", "2i", 0.246, 0.5665, 0.2119], ["H", "2i", 0.2281, 0.4843, 0.0446], ["H", "2i", 0.3071, 0.2027, 0.1516], ["H", "2i", 0.3864, 0.6988, 0.6887], ["H", "2i", 0.386, 0.6581, 0.5018], ["H", "2i", 0.3951, 0.4926, 0.8477], ["H", "2i", 0.4016, 0.8818, 0.4935], ["H", "2i", 0.5086, 0.382, 0.9495], ["H", "2i", 0.4735, 0.7069, 0.3022], ["O", "2i", 0.042, 0.1045, 0.6355], ["O", "2i", 0.1476, 0.7677, 0.0524], ["O", "2i", 0.3237, 0.4366, 0.3539], ["O", "2i", 0.4392, 0.0384, 0.7516], ["Se", "2i", 0.2128, 0.2656, 0.5045], ["Se", "2i", 0.2964, 0.8731, 0.8942]], "relaxed_in": "r²SCAN+rVV10", "before_relaxation": {"source": "a measured one from the Crystallography Open Database", "space_group": "P-1", "cell": {"a": 7.876, "b": 8.122, "c": 13.025, "alpha": 74.48, "beta": 76.97, "gamma": 89.92}, "sites": [["C", "2i", 0.0018, 0.296, 0.4505], ["C", "2i", 0.0244, 0.4025, 0.3443], ["C", "2i", 0.1266, 0.8923, 0.3843], ["C", "2i", 0.1317, 0.5737, 0.7049], ["C", "2i", 0.1338, 0.886, 0.104], ["C", "2i", 0.151, 0.7937, 0.482], ["C", "2i", 0.1934, 0.4674, 0.3013], ["C", "2i", 0.2003, 0.2015, 0.101], ["C", "2i", 0.2085, 0.0495, 0.0555], ["C", "2i", 0.2217, 0.3683, 0.0074], ["C", "2i", 0.2657, 0.7235, 0.6503], ["C", "2i", 0.2992, 0.071, 0.9483], ["C", "2i", 0.3131, 0.7706, 0.5267], ["C", "2i", 0.3842, 0.2211, 0.8737], ["C", "2i", 0.3849, 0.3772, 0.9156], ["C", "2i", 0.4517, 0.1997, 0.7723], ["H", "2i", 0.0666, 0.857, 0.1756], ["H", "2i", 0.0891, 0.1962, 0.1527], ["H", "2i", 0.0953, 0.5636, 0.7827], ["H", "2i", 0.1194, 0.3775, 0.9769], ["H", "2i", 0.184, 0.4686, 0.6961], ["H", "2i", 0.219, 0.9603, 0.3329], ["H", "2i", 0.2209, 0.8226, 0.6731], ["H", "2i", 0.2247, 0.5409, 0.2308], ["H", "2i", 0.2282, 0.465, 0.0371], ["H", "2i", 0.2924, 0.1997, 0.1397], ["H", "2i", 0.3711, 0.6964, 0.6764], ["H", "2i", 0.3785, 0.6811, 0.5025], ["H", "2i", 0.3872, 0.4796, 0.8561], ["H", "2i", 0.3867, 0.876, 0.4985], ["H", "2i", 0.4887, 0.3832, 0.9431], ["H", "2i", 0.4909, 0.7081, 0.2843], ["O", "2i", 0.0272, 0.1098, 0.6362], ["O", "2i", 0.1581, 0.7722, 0.0489], ["O", "2i", 0.3101, 0.4267, 0.3584], ["O", "2i", 0.4359, 0.0505, 0.7547], ["Se", "2i", 0.1962, 0.2643, 0.5071], ["Se", "2i", 0.3005, 0.8839, 0.8942]]}}, "values": {"formation_energy_eV_per_atom": -0.179, "energy_above_hull_meV_per_atom": 226, "cohesive_energy_eV_per_atom": 4.85, "band_gap_eV": 2.39, "gap_is_direct": false, "least_direct_gap_eV": 2.43, "density_g_per_cm3": 1.96, "volume_Å3_per_atom": 9.58, "magnetic_order": "none", "covalent_groups_of_non_metals_per_formula_unit": {"C8H8O2Se": 1}, "dimensions_of_bonding": 0, "is_polar": false, "nearest_neighbours_Å": {"C–H": 1.09, "C–O": 1.3, "C–C": 1.38, "C–Se": 1.84}, "neighbours": {"C1 and C12": "2 C at 1.39 Å (127° apart) and 1 Se at 1.84 Å", "C2, C6, C9 and C14": "3 C at 1.38 to 1.50 Å", "C3, C5, C7 and C16": "1 H at 1.09 Å, 1 O at 1.30 Å and 1 C at 1.38 Å (O–C–C 119 to 120°)", "C4, C8, C10, C11, C13 and C15": "2 H at 1.09 to 1.10 Å (106 to 108° apart) and 2 C at 1.50 to 1.54 Å (C–C–C 110 to 113°)", "H1, H2, H3, H4, H5, H6, H7, H8, H9, H10, H11, H12, H13, H14, H15 and H16": "1 C at 1.09 to 1.10 Å", "O1, O2, O3 and O4": "1 C at 1.30 Å and 1 Se at 2.03 to 2.05 Å (C–O–Se 109 to 110°)", "Se1 and Se2": "1 C at 1.84 Å and 2 O at 2.03 to 2.05 Å"}, "lowest_mixture_of_other_formulas": [{"formula": "C", "share_of_atoms": 0.368}, {"formula": "H2O", "space_group": "R-3", "share_of_atoms": 0.316, "formation_energy_eV_per_atom": -1.067, "structure_is_from": "the Materials Project"}, {"formula": "CH4", "space_group": "I-43m", "share_of_atoms": 0.263, "formation_energy_eV_per_atom": -0.258, "structure_is_from": "the Materials Project"}, {"formula": "Se", "share_of_atoms": 0.053}], "energy_above_that_mixture_meV_per_atom": 226}, "measured": ["Measured at 295 K: a = 7.876 Å, b = 8.122 Å, c = 13.025 Å, α = 74.48°, β = 76.97° and γ = 89.92° (The Journal of organic chemistry, 2016; COD 4036644). The relaxed volume is 6.8% smaller. In the measured cell, the relaxed fractional coordinates put every atom but H within 0.13 Å of its measured place, and every H within 0.30 Å. A measured place of H is often rough, above all where it was found with X-rays, which hardly see H and put it too near the atom that it is bonded to."], "notes_on_the_results": {"notes": ["DFT reaches this structure both by itself and after a learned potential has taken the relaxation's first steps. No distortion of lower symmetry was looked for, except any that an order of spins or orbitals brings, so the crystal may be unstable against one.", "Its volume ends 7% smaller than in the measured structure from which it began. The calculation leaves out thermal and zero-point expansion.", "The strongest bonds, judged by their lengths, form separate C₈H₈O₂Se groups, and the shortest contact between those is H–O at 2.25 Å. Between atoms other than H it is C–O at 3.22 Å.", "No moments survive from a start with parallel spins.", "The band gap is indirect, from the zone-boundary point k = (0, 0.5, 0.5) to Γ. The least direct gap lies at a point near k = (0.3, −0.02, 0.3). Here k is in the reciprocal axes of the conventional cell."]}, "run_times": {"relaxation_and_ground_state": ["The learned potential PET-MAD, first guess at the structure, which DFT may not use (76 atoms): 49 s on 4 vCPUs (AMD EPYC).", "r²SCAN+rVV10 single point, 2 runs (76 atoms, 18 k-points, spin-polarised): 14 to 20 s each on 16 vCPUs (AMD EPYC).", "r²SCAN+rVV10 relaxation, 3 runs (76 atoms): from 23 s (12 k-points, 9 steps) to 44 s (18 k-points, 14 steps) on 16 vCPUs (AMD EPYC), summing to 95 s.", "r²SCAN+rVV10 single point with band energies, 2 runs (76 atoms, 18 k-points): 23 s (bands at 46 k-points) and 48 s (bands at 95 k-points) on 16 vCPUs (AMD EPYC).", "Together these used 57 vCPU-minutes."]}}